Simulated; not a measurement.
{"formula": "SrInUBr6", "space_group": "P-31c", "property": "electric field gradients and quadrupole couplings", "method": {"name": "r²SCAN+U (U = 1 eV on uranium)", "program": "dft", "known_error": "In our tests on 74 crystals, none a known magnet or with a U, 83 quadrupole couplings lay typically 10% from the measured ones, but small ones can be far off, and in four salts with nearly degenerate d orbitals Fe's Mössbauer splittings were mostly 1.6 to 3 times too large."}, "notes": ["The gradients are for atoms at rest. Vzz is the tensor's principal value of largest size. A coupling is the size of eQVzz/h, for the isotope's tabulated quadrupole moment Q (Stone, IAEA, INDC(NDS)-0833, 2021).", "Spin–orbit coupling is left out, which can move the gradients at and beside In and U. In our tests it moved some heavy elements' by next to nothing, and Bi's in Bi₂Se₃ by over half.", "The gradients are those of the magnetic state, whose order, uneven filling of the orbitals or slight distortion can give a site a gradient or an asymmetry that the structure's symmetry forbids. Where it makes a site's atoms differ, the largest is given. An NQR line leaves out the hyperfine field of that order, which would split it.", "The remaining notes are on the crystal's structure and ground state.", "The ground state's moments on uranium are the spins alone, without the orbital moments that spin–orbit coupling brings. The real moments on uranium, and their order, may be quite different, or they may vanish.", "In our tests on UO₂, CeO₂ and CeF₃, the gap in r²SCAN+U was about 1 to 3 eV too narrow (against the measured gaps in Chen and Kaltsoyannis, J. Phys. Chem. C 126, 11426, 2022; Lukens et al., Chemical Science, 2023; and Itoh et al., Journal of Luminescence, 2009).", "With spin–orbit coupling a gap in r²SCAN+U is usually too narrow, so it needn't be nearer the real one than the gap without.", "r²SCAN+U can choose the wrong magnetic order, or give one to a crystal that really has none."], "caution": "The crystal's structure or ground state is in some doubt; see the notes after the results.", "structure": {"cell": {"a": 7.781, "c": 13.726}, "sites": [["Sr", "2c", "1/3", "2/3", 0.25], ["In", "2b", 0, 0, 0], ["U", "2d", "2/3", "1/3", 0.25], ["Br", "12i", 0.0121, 0.3678, 0.6291]], "relaxed_in": "r²SCAN+U (U = 1 eV on uranium)", "starting_structure": "a calculated one from the Alexandria database"}, "values": {"sites": {"Sr": {"Vzz_1e21_V_per_m2": 1.28, "asymmetry": 0.0, "isotope": "87Sr", "quadrupole_coupling_size_MHz": 9.44, "highest_NQR_line_MHz": 1.57}, "In": {"Vzz_1e21_V_per_m2": 0.56, "asymmetry": 0.0, "isotope": "115In", "quadrupole_coupling_size_MHz": 10.4, "highest_NQR_line_MHz": 1.73}, "U": {"Vzz_1e21_V_per_m2": null}, "Br": {"Vzz_1e21_V_per_m2": -8.4, "asymmetry": 0.64, "Vzz_axis": "at 83° to its shortest bond (to U)", "isotope": "79Br", "quadrupole_coupling_size_MHz": 62.7, "highest_NQR_line_MHz": 33.4}}}, "ground_state": {"method": "r²SCAN+U", "program": "dft", "energy_above_hull_meV_per_atom": 37, "magnetic_order": "ferromagnetic", "kind_of_order_is_decided_in_this_method": false}, "notes_on_the_results": {"notes": ["In 10²¹ V/m², Vzz comes out as +2.71 (asymmetry 0.00) at U. That isn't given as a value, since the f shell may be partly filled, and this calculation can't be relied on for which of its orbitals are filled.", "By Löwdin's projections, Br's p orbital along the axis of Vzz holds 1.86 electrons, and the two across it 1.77 each on average. These counts move charge from anions to cations, so they compare only between sites with like neighbours, and to about 0.03 electron. In our tests an imbalance of under 0.2 electron followed the gradient poorly.", "The remaining notes are on the crystal's structure and ground state.", "The magnetic order is undecided, since the lowest states are too close to rank with confidence. The spins lie 7.8 Å or more apart and hardly couple, so they would be paramagnetic at all but the lowest temperatures.", "The gap depends on the order: in r²SCAN+U and on the same k-points, another state, with opposed spins and no net moment, has a gap that is 0.10 eV wider.", "The electrons with a U may settle in several states, and this is the lowest that a search found in this cell."]}, "run_times": {"this_property": ["r²SCAN+U single point with electric field gradients (18 atoms, 75 k-points, spin-polarised): 52 s on 16 vCPUs (Intel Xeon).", "r²SCAN+U single point (18 atoms, 75 k-points, spin-polarised): 24 s on 16 vCPUs (AMD EPYC).", "Together these used 20 vCPU-minutes."]}}